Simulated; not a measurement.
{"formula": "Mg2GeO4", "space_group": "Fd-3m", "property": "point defect", "of": {"defect": "interstitial Ge"}, "method": {"name": "r²SCAN supercell at one k-point, searched from several starting structures in PBEsol, relaxed in VASP, given its energies by single points in our DFT code, corrected for its size, and set against HSE06's band edges", "program": "VASP 6.6.1 for the supercells' structures, with our DFT code for their energies, our DFT code for the band edges and the permittivity, and pydefect 0.10.1 for the correction", "known_error": "This sort of defect wasn't checked systematically, but donors' levels deeper than 0.1 eV were 0.4 eV from measured ones on average, and anion vacancies' 0.6 eV; formation energies were 0.5 eV off for Schottky and Frenkel pairs, nearly all in halides, and a like calculation of neutral oxygen vacancies was 0.8 eV off. All those tests but the oxygen vacancies' had VASP's energies for the supercells, and not our DFT code's. The cells weren't relaxed again in our DFT code, which would usually change the energies only slightly. A capture's relaxation and emission peak are more sensitive to that."}, "notes": ["The remaining notes are on the crystal's structure and ground state.", "The measured crystal that matches it was made under high pressure, and may be only metastable at normal pressure.", "The gap in r²SCAN is typically 20 to 30% too narrow, by our tests."], "caution": "Some of these results are doubtful; see the notes after them.", "structure": {"origin_choice": 2, "cell": {"a": 8.248}, "sites": [["Mg", "16c", 0, 0, 0], ["Ge", "8b", 0.375, 0.375, 0.375], ["O", "32e", 0.2502, 0.2502, 0.2502]], "relaxed_in": "r²SCAN", "starting_structure": "a measured one from the Crystallography Open Database"}, "values": {"host_band_gap_eV": 5.22, "stable_charges": [4, 2, 1, 0], "further_charges_may_be_stable": true, "transition_levels": [{"charges": "+4/+2", "above_valence_band_eV": 1.99, "below_conduction_band_eV": 3.23}, {"charges": "+2/+1", "above_valence_band_eV": 3.73, "below_conduction_band_eV": 1.5}, {"charges": "+1/0", "above_valence_band_eV": 3.78, "below_conduction_band_eV": 1.44}], "formation_energy_with_fermi_level_at_valence_band_top_eV": {"+4": -4.75, "+3": -2.39, "+2": -0.77, "+1": 2.96, "0": 6.74}, "formation_energy_with_fermi_level_in_mid_gap_eV": 4.45, "growth_for_these_energies": {"favours_the_defect": "most", "chemical_potentials_from_elements_at_0_K_eV": {"Ge": 0.0}, "in_equilibrium_with": ["elemental Ge"]}, "opposite_growth": {"chemical_potentials_from_elements_at_0_K_eV": {"Ge": -3.88}, "in_equilibrium_with": ["O₂ gas at 1000 K and 1 bar", "solid MgO from the Materials Project"], "adds_to_formation_energy_eV": 3.88}, "unpaired_electrons": {"+4": 0, "+2": 0, "+1": 1, "0": 0}, "capture_of_a_carrier": {"charge_before": 4, "captures": "electron", "zero_phonon_line_eV": 2.87, "relaxation_energy_eV": 1.55, "mean_phonon_energy_meV": 34, "huang_rhys_factor": null, "classical_barrier_to_nonradiative_capture_eV": 0.28, "emission_peak_if_radiative_eV": 1.32, "emission_width_at_300_K_eV": 0.71}}, "ground_state": {"method": "r²SCAN", "program": "our DFT code", "energy_above_hull_meV_per_atom": 0, "magnetic_order": "none"}, "notes_on_the_results": {"notes": ["Charges from +4 to 0 were calculated, in a supercell of 84 atoms whose images lie 10.1 Å apart. There, at one mean-value k-point, away from Γ, VASP relaxed 19 defect structures with PBEsol, and then, with r²SCAN, the best at each charge that the defect held. A relaxation stops, often at its first step in the second functional, once it is predicted to gain under 4 meV more in the first or 8 meV in the second, and that gain is counted. One that runs out of steps may have up to 50 meV left. The size correction (after Kumagai and Oba) uses a static permittivity of 8.0.", "Aligned by the mean electrostatic potential, HSE06's valence-band top lies 0.84 eV below r²SCAN's, and its conduction-band bottom 0.25 eV above r²SCAN's, whose gap is 4.13 eV with the supercell's settings. Unless it is said below, a deep level stays put while those edges move, so its depth changes by that edge's shift.", "The formation energies and levels are from single points in our DFT code with r²SCAN, at the same k-point, on the structures that VASP relaxed: the perfect cell's and the defect's at charges of +4, +3, +2, +1 and 0. The elements' energies are our DFT code's too, as the chemical potentials are. The structures, the spins, the orbitals that decide which states count and the relaxation that follows a capture are VASP's. So are r²SCAN's own gap and band edges above.", "The level (+4/+2) takes more than one electron at once (negative U), and there the charge +3 lies 0.36 eV higher.", "At a charge of +2, it has 4 O at 1.77 to 2.08 Å, and one Ge atom has moved 1.1 Å away from it. At a charge of +1, with one unpaired electron and 38% of the atoms' spin on one Ge, it has 4 O at 1.80 to 2.03 Å, and one Ge atom has moved 1.0 Å away from it. At a charge of +4, it has 5 O at 1.72 to 1.95 Å, and one Ge atom has moved 1.4 Å away from it. At a charge of 0, it has 4 O at 1.79 to 2.03 Å, and one Ge atom has moved 1.0 Å away from it.", "At a charge of +4 the defect can capture an electron from the conduction-band bottom, which frees 2.87 eV. The atoms then move, by 15.2 amu^½ Å in mass-weighted distance, and give 1.55 eV to phonons, so the emission peaks at 1.32 eV. Of that relaxation, 0.56 eV is the correction for the cell's size, mostly for the ions' polarisation beyond it. The motion and its forces are only those within the cell. By the forces that set off that motion, the phonons' mean energy is 34 meV, and so the Huang–Rhys factor is 45. That makes the band 0.54 eV wide at half its height in the cold, and 0.71 eV at 300 K. The two states' parabolas cross 0.28 eV up, which is the classical barrier to capture without light. Any error in HSE06's gap passes into these energies. This capture is at the level (+4/+3), 2.35 eV above the valence-band top and 2.87 eV below the conduction-band bottom. That isn't among the levels above, since the state at a charge of +3 misses being stable by 0.36 eV where it comes nearest. In that state, with one unpaired electron and 93% of the atoms' spin on four O and two Ge, it has 4 O at 1.75 to 1.98 Å, and one Ge atom has moved 1.3 Å away from it. Stiff modes rule the phonons' mean energy, and far softer ones the atoms' motion, so that Huang–Rhys factor can't be trusted. In our tests in GaN, this method's emission peaks were 0.15 to 0.9 eV too low.", "No run was made at a negative charge, since the search stops where PBEsol shows no level of the defect's own for more electrons, so such a state isn't ruled out.", "O₂ is taken as no richer than at 1000 K and 1 bar, and all else is at 0 K. With the Fermi level less than 1.19 eV above the valence-band top its energy is below zero, so it would form until it had pushed the Fermi level back.", "The size correction reaches 4.5 eV, so the energy at a charge of +4 and +3 is less sure. The charge +1 is stable by only 0.03 eV, which is within this method's error, so it may not be stable at all. Each charge's spin was chosen in PBEsol, at a k-point that splits degenerate levels, so a higher one may be the true one. Only its likeliest places were calculated, so a lower one may have been missed. Only the nearest neighbours are listed, so longer bonds may be left out. HSE06 often makes so wide a gap too narrow, by a few tenths of an eV or, in the widest, by over 2 eV, so levels may lie further from one edge or both than is given, and one just inside the true gap may be missed. The edges' error also passes into the formation energies of charged states, and of those with a shallow or localised carrier.", "The remaining notes are on the crystal's structure and ground state.", "Learned potentials relaxed some other structures of this formula and put them higher, and DFT didn't calculate them, so one may still be lower."]}, "run_times": {"this_property": ["Our DFT code, r²SCAN single point, 7 runs: from 2 s (14 atoms, 4×4×4 k-mesh) to 2.8 min (85 atoms, 1 k-point, spin-polarised, charged cell) on 4 vCPUs, summing to 7.7 min.", "Our DFT code, HSE06 single point (14 atoms, 4×4×4 k-mesh): 8 s on 16 vCPUs (AMD EPYC).", "Our DFT code, r²SCAN single point with band energies (14 atoms, 5×5×5 k-mesh, bands at 4 k-points): 2 s on 4 vCPUs (AMD EPYC).", "Our DFT code, r²SCAN DFPT Γ-point phonons, permittivity and Born charges with their ground state (14 atoms, 4×4×4 k-mesh, 4×4×4 k-mesh for the field's response in a reduced basis): 1.7 min on 16 vCPUs (Intel Xeon).", "pydefect, finite-size charge corrections, 20 runs: 2 to 3 s each on 4 vCPUs (Intel Xeon), summing to 41 s.", "Its runs, timed or not, include those on the perfect crystal, and any on an element, but not those behind its hull of competing phases."]}}